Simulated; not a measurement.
{"formula": "Ni2ZrAl", "space_group": "Fm-3m", "property": "relaxed structure and ground state", "method": {"name": "OFR2", "program": "VASP 6.6.1", "in_general": "The crystal is relaxed with density functional theory in VASP, a plane-wave PAW code, using OFR2, a meta-GGA functional that takes the density's Laplacian in place of the orbitals' kinetic energy, with spin. DFT starts from a learned potential's guess (PET-MAD or PET-OMat) where that lies near the starting structure, and from the starting structure too where the guess goes far. A few collinear magnetic orders are tried wherever a moment survives, and the relaxation keeps the starting symmetry unless such an order lowers it. All this is at 0 K, for perfectly ordered crystals, without zero-point energy, spin–orbit coupling, a Hubbard U or long-range dispersion forces. VASP gives the energies, forces and stresses, and our own optimiser moves the atoms and the cell, with the stress corrected for the finite cutoff. In our tests 14 of 17 magnets with up to four atoms gave a result, for 4 to 38 core-hours each, and most larger ones hadn't after three hours on 16 CPUs. Its stress missed its energy's slope by enough to move the volumes of elemental H, Mn and Fe by 4 to 5%, and its forces on Zr were noisy by up to 0.08 eV/Å. Two elements that it doesn't take here converged in it to energies that seem too low by over 0.1 eV per atom, and a compound could do the same.", "caveats": ["In our tests this functional took one or more elements, which it isn't run on, to energies that seem too low by over 0.1 eV per atom. A compound could do the same."]}, "values": {"volume_Å3_per_atom": 13.96, "density_g_per_cm3": 7.01, "formation_energy_eV_per_atom": -0.607, "band_gap_eV": 0.0, "magnetic_order": "none"}, "structure": {"cell": {"a": 6.067}, "sites": [["Ni", "8c", 0.25, 0.25, 0.25], ["Zr", "4a", 0, 0, 0], ["Al", "4b", 0.5, 0.5, 0.5]], "relaxed_in": "OFR2", "starting_structure": "a calculated one from the Materials Project", "before_relaxation": {"space_group": "Fm-3m", "cell": {"a": 6.08}, "sites": [["Ni", "8c", 0.25, 0.25, 0.25], ["Zr", "4a", 0, 0, 0], ["Al", "4b", 0.5, 0.5, 0.5]]}}, "notes_on_the_results": {"notes": ["Relaxed Ni₂ZrAl: space group Fm-3m, 4 atoms in the primitive cell, 13.96 Å³ per atom, 7.01 g/cm³", "Neighbours: Ni has 4 Zr at 2.63 Å, 4 Al at 2.63 Å and 6 Ni at 3.03 Å. Zr has 8 Ni at 2.63 Å and 6 Al at 3.03 Å. Al has 8 Ni at 2.63 Å and 6 Zr at 3.03 Å.", "Formation energy: −0.607 eV per atom, from ferromagnetic fcc Ni (space group Fm-3m), hcp Zr (space group P6_3/mmc) and fcc Al (space group Fm-3m).", "Magnetism: no moments. No lower state came from starting with parallel or opposed spins.", "Band gap (OFR2): none, so it is a metal. The density of states at the Fermi level, averaged over about 0.1 eV, is 0.80 per eV per atom."]}, "run_times": {"this_calculation": ["VASP, OFR2 single point, 16 runs (light settings): from 3.4 min (4 atoms, 8×8×8 k-mesh) to 84 min (8 atoms, 216 k-points, spin-polarised) on 4 vCPUs, summing to 9.4 h.", "The learned potential PET-OMat, finite-difference Hessian to precondition DFT's relaxation, 2 runs (4 atoms): 8 to 11 s each on 4 vCPUs.", "VASP, OFR2 relaxation (4 atoms, 7×7×7 k-mesh, 3 steps): 9.5 min on 4 vCPUs (AMD EPYC).", "VASP, OFR2 relaxation (4 atoms, 2,000 k-points, 3 steps): 7.6 min on 16 vCPUs (Intel Xeon).", "VASP, OFR2 single point with band energies (4 atoms, 9×9×9 k-mesh, bands at 72 k-points): 15 min on 4 vCPUs (AMD EPYC).", "Together these used 41 vCPU-hours."]}}